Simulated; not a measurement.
{"series": "Core levels after adsorption of CpH on bare silicides and aluminides", "what_changes": "the compound", "about": "These values are gathered from the members' own records, and the series may have further members that aren't given here. A pair of members is compared in the methods that have both. The methods disagree on it if two put it in opposite orders, each by more than any stated margin, and it's otherwise too close to tell if one is within that margin. Signs are counted likewise. A percentage is null where the mean size is within the margin. Agreement between methods doesn't show that they're right.", "quantities": [{"quantity": "C 1s binding energy from the Fermi level, in eV", "methods_and_checks": ["Plane-wave PAW DFT in VASP 6.6.1, as the difference of total energies with and without a core hole, corrected on a surface for the hole's periodic images. Each functional takes the same structure, which r²SCAN+rVV10 in our DFT code relaxed, mostly from a learned potential's proposal. Each element's binding energies are tied to one measured line, so the functionals' agreement on their size shows little, and it's their changes between members that test them. The runs have a frozen core, and on our test molecules r²SCAN's 2p shifts of Al, Si, P and S were on average 6 to 7% larger than all-electron PySCF's, by up to 0.6 eV, and some metals' were off by as large a share or more. A small shift whose initial- and final-state parts nearly cancel can be off by a larger one. A member with unlike atoms of an element gives the sort that its note names. Unless the quantity names an element, that atom can be of another element from one member to the next, as the one that binds comes first. Outside metals each face has its own zero, its vacuum level, so a change of binding energy between faces includes that of their potentials, and spectra wouldn't show it as it stands. Members can differ in their site and coverage, and their own records have the known errors."], "members": [{"member": "bare CoSi₂(111), ending in a Si–Co–Si trilayer", "note": "1s of C in CpH, bonded to H and 2 C, and to Co of the surface; its sort is unchecked against measurements", "r²SCAN": 283.98, "RPBE": 284.02, "PBEsol": 284.15}, {"member": "bare NiSi(010), in the setting Pnma, whose b is the shortest axis", "note": "1s of C in CpH, bonded to H and 2 C, and to Si of the surface; its sort is unchecked against measurements", "r²SCAN": 283.99, "RPBE": 284.04, "PBEsol": 284.12}, {"member": "bare NiAl(110)", "note": "1s of C in CpH, bonded to H and 2 C, and to Ni of the surface; its sort is unchecked against measurements", "r²SCAN": 284.2, "RPBE": 284.23, "PBEsol": 284.35}, {"member": "bare RuAl(110)", "note": "1s of C in CpH, bonded to H and 2 C, and to Ru of the surface; its sort is unchecked against measurements", "r²SCAN": 283.69, "RPBE": 283.75, "PBEsol": 283.86}], "agreement": {"margin": 0.1, "all methods": {"on_each_member's_sign": {"agree": 4, "disagree": 0}, "on_each_pair's_order": {"agree": 5, "disagree": 0, "too_close_to_tell": 1}}, "RPBE against r²SCAN": {"on_each_member's_sign": {"agree": 4, "disagree": 0}, "on_each_pair's_order": {"agree": 5, "disagree": 0, "too_close_to_tell": 1}, "mean_difference": 0.045, "mean_absolute_difference_as_percent_of_the_mean_size": 0.0, "mean_absolute_difference_in_changes_between_members_as_percent_of_their_mean_size": 6.5}, "PBEsol against r²SCAN": {"on_each_member's_sign": {"agree": 4, "disagree": 0}, "on_each_pair's_order": {"agree": 5, "disagree": 0, "too_close_to_tell": 1}, "mean_difference": 0.155, "mean_absolute_difference_as_percent_of_the_mean_size": 0.1, "mean_absolute_difference_in_changes_between_members_as_percent_of_their_mean_size": 9.1}}}, {"quantity": "shift from free CpH's C bonded to H and 2 C, in eV", "methods_and_checks": ["Plane-wave PAW DFT in VASP 6.6.1, as the difference of total energies with and without a core hole, corrected on a surface for the hole's periodic images. Each functional takes the same structure, which r²SCAN+rVV10 in our DFT code relaxed, mostly from a learned potential's proposal. Each element's binding energies are tied to one measured line, so the functionals' agreement on their size shows little, and it's their changes between members that test them. The runs have a frozen core, and on our test molecules r²SCAN's 2p shifts of Al, Si, P and S were on average 6 to 7% larger than all-electron PySCF's, by up to 0.6 eV, and some metals' were off by as large a share or more. A small shift whose initial- and final-state parts nearly cancel can be off by a larger one. A member with unlike atoms of an element gives the sort that its note names. Unless the quantity names an element, that atom can be of another element from one member to the next, as the one that binds comes first. Outside metals each face has its own zero, its vacuum level, so a change of binding energy between faces includes that of their potentials, and spectra wouldn't show it as it stands. Members can differ in their site and coverage, and their own records have the known errors."], "members": [{"member": "bare CoSi₂(111), ending in a Si–Co–Si trilayer", "note": "1s of C in CpH, bonded to H and 2 C, and to Co of the surface; counted from free CpH's C bonded to H and 2 C (the mean of 2 such atoms, at 290.32 eV in r²SCAN); its sort is unchecked against measurements", "r²SCAN": -1.04, "RPBE": -1.18, "PBEsol": -1.06}, {"member": "bare NiSi(010), in the setting Pnma, whose b is the shortest axis", "note": "1s of C in CpH, bonded to H and 2 C, and to Si of the surface; counted from free CpH's C bonded to H and 2 C (the mean of 2 such atoms, at 290.01 eV in r²SCAN); its sort is unchecked against measurements", "r²SCAN": -1.29, "RPBE": -1.39, "PBEsol": -1.29}, {"member": "bare NiAl(110)", "note": "1s of C in CpH, bonded to H and 2 C, and to Ni of the surface; counted from free CpH's C bonded to H and 2 C (the one at 290.01 eV in r²SCAN, 1.35 and 1.49 Å from its heavy neighbours); its sort is unchecked against measurements. Of its like atoms that share a line, only the one with the hole gives the shift. They differ in the gas, so a step to another member can include a change of atom.", "r²SCAN": -0.98, "RPBE": -1.12, "PBEsol": -0.98}, {"member": "bare RuAl(110)", "note": "1s of C in CpH, bonded to H and 2 C, and to Ru of the surface; counted from free CpH's C bonded to H and 2 C (the one at 290.01 eV in r²SCAN, 1.35 and 1.50 Å from its heavy neighbours); its sort is unchecked against measurements. Of its like atoms that share a line, only the one with the hole gives the shift. They differ in the gas, so a step to another member can include a change of atom.", "r²SCAN": -1.57, "RPBE": -1.64, "PBEsol": -1.49}], "agreement": {"margin": 0.1, "all methods": {"on_each_member's_sign": {"agree": 4, "disagree": 0}, "on_each_pair's_order": {"agree": 5, "disagree": 0, "too_close_to_tell": 1}}, "RPBE against r²SCAN": {"on_each_member's_sign": {"agree": 4, "disagree": 0}, "on_each_pair's_order": {"agree": 5, "disagree": 0, "too_close_to_tell": 1}, "mean_difference": -0.112, "mean_absolute_difference_as_percent_of_the_mean_size": 9.2, "mean_absolute_difference_in_changes_between_members_as_percent_of_their_mean_size": 12.4}, "PBEsol against r²SCAN": {"on_each_member's_sign": {"agree": 4, "disagree": 0}, "on_each_pair's_order": {"agree": 5, "disagree": 0, "too_close_to_tell": 1}, "mean_difference": 0.015, "mean_absolute_difference_as_percent_of_the_mean_size": 2.0, "mean_absolute_difference_in_changes_between_members_as_percent_of_their_mean_size": 14.9}}}, {"quantity": "shift from free CpH's C bonded to 2 H and 2 C, in eV", "methods_and_checks": ["Plane-wave PAW DFT in VASP 6.6.1, as the difference of total energies with and without a core hole, corrected on a surface for the hole's periodic images. Each functional takes the same structure, which r²SCAN+rVV10 in our DFT code relaxed, mostly from a learned potential's proposal. Each element's binding energies are tied to one measured line, so the functionals' agreement on their size shows little, and it's their changes between members that test them. The runs have a frozen core, and on our test molecules r²SCAN's 2p shifts of Al, Si, P and S were on average 6 to 7% larger than all-electron PySCF's, by up to 0.6 eV, and some metals' were off by as large a share or more. A small shift whose initial- and final-state parts nearly cancel can be off by a larger one. A member with unlike atoms of an element gives the sort that its note names. Unless the quantity names an element, that atom can be of another element from one member to the next, as the one that binds comes first. Outside metals each face has its own zero, its vacuum level, so a change of binding energy between faces includes that of their potentials, and spectra wouldn't show it as it stands. Members can differ in their site and coverage, and their own records have the known errors."], "members": [{"member": "bare CoSi₂(111), ending in a Si–Co–Si trilayer", "note": "1s of C in CpH, bonded to 2 H and 2 C; counted from free CpH's C bonded to 2 H and 2 C; its sort is unchecked against measurements", "r²SCAN": -1.37, "RPBE": -1.49, "PBEsol": -1.4}, {"member": "bare NiSi(010), in the setting Pnma, whose b is the shortest axis", "note": "1s of C in CpH, bonded to 2 H and 2 C; counted from free CpH's C bonded to 2 H and 2 C; its sort is unchecked against measurements", "r²SCAN": -1.76, "RPBE": -1.87, "PBEsol": -1.77}, {"member": "bare NiAl(110)", "note": "1s of C in CpH, bonded to 2 H and 2 C; counted from free CpH's C bonded to 2 H and 2 C; its sort is unchecked against measurements", "r²SCAN": -1.23, "RPBE": -1.4, "PBEsol": -1.27}, {"member": "bare RuAl(110)", "note": "1s of C in CpH, bonded to 2 H and 2 C; counted from free CpH's C bonded to 2 H and 2 C; its sort is unchecked against measurements", "r²SCAN": -1.83, "RPBE": -1.92, "PBEsol": -1.81}], "agreement": {"margin": 0.1, "all methods": {"on_each_member's_sign": {"agree": 4, "disagree": 0}, "on_each_pair's_order": {"agree": 4, "disagree": 0, "too_close_to_tell": 2}}, "RPBE against r²SCAN": {"on_each_member's_sign": {"agree": 4, "disagree": 0}, "on_each_pair's_order": {"agree": 4, "disagree": 0, "too_close_to_tell": 2}, "mean_difference": -0.122, "mean_absolute_difference_as_percent_of_the_mean_size": 7.9, "mean_absolute_difference_in_changes_between_members_as_percent_of_their_mean_size": 11.4}, "PBEsol against r²SCAN": {"on_each_member's_sign": {"agree": 4, "disagree": 0}, "on_each_pair's_order": {"agree": 5, "disagree": 0, "too_close_to_tell": 1}, "mean_difference": -0.015, "mean_absolute_difference_as_percent_of_the_mean_size": 1.6, "mean_absolute_difference_in_changes_between_members_as_percent_of_their_mean_size": 9.1}}}, {"quantity": "shift from the substrate's own line, of a surface atom that the species has changed, in eV", "methods_and_checks": ["Plane-wave PAW DFT in VASP 6.6.1, as the difference of total energies with and without a core hole, corrected on a surface for the hole's periodic images. Each functional takes the same structure, which r²SCAN+rVV10 in our DFT code relaxed, mostly from a learned potential's proposal. Each element's binding energies are tied to one measured line, so the functionals' agreement on their size shows little, and it's their changes between members that test them. The runs have a frozen core, and on our test molecules r²SCAN's 2p shifts of Al, Si, P and S were on average 6 to 7% larger than all-electron PySCF's, by up to 0.6 eV, and some metals' were off by as large a share or more. A small shift whose initial- and final-state parts nearly cancel can be off by a larger one. A member with unlike atoms of an element gives the sort that its note names. Unless the quantity names an element, that atom can be of another element from one member to the next, as the one that binds comes first. Outside metals each face has its own zero, its vacuum level, so a change of binding energy between faces includes that of their potentials, and spectra wouldn't show it as it stands. Members can differ in their site and coverage, and their own records have the known errors."], "members": [{"member": "bare CoSi₂(111), ending in a Si–Co–Si trilayer", "note": "2p3/2 of surface Co bonded to 7 Si, and to 2 C of the species; its sort is unchecked against measurements", "r²SCAN": -0.1, "RPBE": -0.1, "PBEsol": -0.08}, {"member": "bare NiSi(010), in the setting Pnma, whose b is the shortest axis", "note": "2p3/2 of surface Ni bonded to 4 Si, and to C of the species; its sort is unchecked against measurements", "r²SCAN": -0.82, "RPBE": -0.8, "PBEsol": -0.78}, {"member": "bare NiAl(110)", "note": "2p3/2 of surface Ni bonded to 6 Al and 4 Ni, and to 2 C of the species; its sort is unchecked against measurements", "r²SCAN": 0.15, "RPBE": 0.13, "PBEsol": 0.12}, {"member": "bare RuAl(110)", "note": "3d5/2 of surface Ru bonded to 6 Al and 4 Ru, and to 2 C of the species; its sort is unchecked against measurements", "r²SCAN": 0.3, "RPBE": 0.28, "PBEsol": 0.27}], "agreement": {"margin": 0.1, "all methods": {"on_each_member's_sign": {"agree": 3, "disagree": 0, "too_close_to_tell": 1}, "on_each_pair's_order": {"agree": 6, "disagree": 0}}, "RPBE against r²SCAN": {"on_each_member's_sign": {"agree": 3, "disagree": 0, "too_close_to_tell": 1}, "on_each_pair's_order": {"agree": 6, "disagree": 0}, "mean_difference": -0.005, "mean_absolute_difference_as_percent_of_the_mean_size": 4.4, "mean_absolute_difference_in_changes_between_members_as_percent_of_their_mean_size": 3.9}, "PBEsol against r²SCAN": {"on_each_member's_sign": {"agree": 3, "disagree": 0, "too_close_to_tell": 1}, "on_each_pair's_order": {"agree": 6, "disagree": 0}, "mean_difference": 0.0, "mean_absolute_difference_as_percent_of_the_mean_size": 8.8, "mean_absolute_difference_in_changes_between_members_as_percent_of_their_mean_size": 7.2}}}]}